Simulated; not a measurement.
{"formula": "ZrPtSb", "space_group": "Pnma", "property": "Mössbauer parameters", "of": {"nucleus": "121Sb"}, "method": {"name": "r²SCAN", "program": "dft", "known_error": "In our tests its isomer shifts missed 16 measured ones by 0.5 mm/s on average, and its quadrupole couplings missed 83 measured ones of various elements, three of them Sb's, by 10% in the median."}, "notes": ["The parameters are for atoms at rest. Velocities are for the γ ray of 37.13 keV. The coupling is eQVzz, for the ground level's tabulated quadrupole moment Q of −543 mb (Stone, IAEA, INDC(NDS)-0833, 2021).", "The isomer shift is against InSb, from the density at the nucleus by a straight line that is fitted to the measured shifts of 16 sites. In our tests that line put InSb itself at +0.47 mm/s, and not at zero. How well it ranks similar crystals hasn't been tested.", "Spin–orbit coupling is left out, which can move the gradients at and beside Pt and Sb. In our tests it moved some heavy elements' by next to nothing, and Bi's in Bi₂Se₃ by over half."], "structure": {"cell": {"a": 6.9, "b": 4.038, "c": 8.675}, "sites": [["Zr", "4c", -0.0016, 0.25, 0.1636], ["Pt", "4c", 0.2085, 0.25, 0.6084], ["Sb", "4c", 0.3158, 0.25, 0.9034]], "relaxed_in": "r²SCAN", "starting_structure": "a calculated one from the Alexandria database"}, "values": {"sites": {"Sb": {"isomer_shift_mm_per_s": 2.27, "quadrupole_coupling_mm_per_s": -4.78, "Vzz_1e21_V_per_m2": 10.9, "asymmetry": 0.26, "Vzz_axis": "towards a neighbouring Pt"}}}, "ground_state": {"method": "r²SCAN", "program": "dft", "energy_above_hull_meV_per_atom": 184, "magnetic_order": "none"}, "notes_on_the_results": {"notes": ["By Löwdin's projections, Sb's valence shell holds 1.54 s and 3.62 p electrons, of which the p orbital along the axis of Vzz holds 1.14 electrons, and the two across it 1.24 each on average. These counts move charge from anions to cations, so they compare only between sites with like neighbours, and to about 0.03 electron. In our tests an imbalance of under 0.2 electron followed the gradient poorly. In a few test crystals an s electron was worth about −19 mm/s of shift, and a p electron +1."]}, "run_times": {"this_property": ["r²SCAN single point with electric field gradients (12 atoms, 770 k-points): 22 s on 16 vCPUs (Intel Xeon).", "r²SCAN single point with electric field gradients (12 atoms, 360 k-points): 27 s on 4 vCPUs (Intel Xeon).", "r²SCAN single point (12 atoms, 360 k-points): 47 s on 4 vCPUs (Intel Xeon).", "Together these used 11 vCPU-minutes."]}}